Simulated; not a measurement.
{"formula": "K2WCl6", "space_group": "C2/m", "property": "electronic permittivity and Born charges", "method": {"name": "HSE06 perturbation theory, with the ions held, on the structure from r²SCAN+U+rVV10 (U = 3 eV on W), in its magnetic order and averaged over that order's domains", "program": "dft", "known_error": "In our tests of HSE06 on 15 magnetic insulators, beside four in which it gave no value or didn't finish, the electronic permittivity was typically 6% from the measured one, and no crystal's mean error was much over 10%, except in two compounds of Eu, whose values were 20 and 51% too high, but no tested crystal had a moment on a 4d or 5d metal."}, "notes": ["The indices and the reflectance, at normal incidence, hold well below the gap and above the vibrations, and the polarisability is by Clausius and Mossotti's relation. A single permittivity is a mean over directions, and the single index and the reflectance follow from the mean electronic permittivity. The principal indices are listed lowest first, and the birefringence is their spread.", "Tensors have x along a and y in the plane of a and b, and a Born tensor is that of the atom at its site's listed position, with a row for each direction of the field. An element's sites are numbered in the structure's order.", "The structure's stability wasn't tested in HSE06.", "The values leave out spin–orbit coupling.", "The remaining notes are on the crystal's structure and ground state.", "The magnetic orders were compared without spin–orbit coupling, which is strong on W, and can change which is lowest.", "r²SCAN+U+rVV10 can choose the wrong magnetic order, or give one to a crystal that really has none.", "With a U, an order of the d orbitals can distort a crystal far more than it really does."], "caution": "Some of these results are doubtful; see the notes after them.", "structure": {"cell": {"a": 11.805, "b": 6.932, "c": 7.177, "beta": 126.92}, "sites": [["K", "4i", 0.2476, 0, 0.7411], ["W", "2a", 0, 0, 0], ["Cl", "4i", 0.2487, 0, 0.299], ["Cl", "8j", 0.029, 0.2426, 0.7924]], "relaxed_in": "r²SCAN+U+rVV10 (U = 3 eV on W)", "starting_structure": "a calculated one from the Materials Project"}, "values": {"electronic_permittivity": 3.07, "refractive_index": 1.75, "principal_refractive_indices": [1.739, 1.752, 1.765], "birefringence": 0.027, "reflectance_below_the_gap": 0.075, "electronic_polarisability_Å3_per_formula_unit": 22.9, "electronic_permittivity_tensor": [[3.07, 0, 0.05], [0, 3.07, 0], [0.05, 0, 3.07]], "born_charges_e": [{"site": "K", "mean": 1.24, "tensor": [[1.22, 0, 0.02], [0, 1.26, 0], [-0.05, 0, 1.25]]}, {"site": "W", "mean": 3.74, "tensor": [[3.85, 0, 0.26], [0, 3.49, 0], [0.24, 0, 3.88]]}, {"site": "Cl1", "mean": -1.06, "tensor": [[-1.21, 0, -0.65], [0, -0.54, 0], [-0.55, 0, -1.44]]}, {"site": "Cl2", "mean": -1.02, "tensor": [[-0.97, -0.44, 0.25], [-0.44, -1.23, 0.39], [0.24, 0.4, -0.87]]}]}, "ground_state": {"method": "r²SCAN+U+rVV10", "program": "dft", "energy_above_hull_meV_per_atom": 0, "magnetic_order": "antiferromagnetic"}, "notes_on_the_results": {"notes": ["Those differ slightly, which adds to the error of any difference between the runs, and can by itself fail a check.", "The field's k-mesh was a little too coarse. So HSE06's response is corrected by half of the change that PBEsol+U shows from that mesh to a converged one, since HSE06's electronic permittivity changed by about that share in our tests. Uncorrected, the mean electronic permittivity is 3.06.", "The remaining notes are on the crystal's structure and ground state.", "The crystal's relaxation began in space group Fm-3m with 9 atoms in the primitive cell, and didn't keep that symmetry.", "The gap in r²SCAN+U+rVV10 may be too narrow, but a U on Mo or W can also open a gap in a crystal that is really a metal."]}, "run_times": {"this_property": ["HSE06 single point (18 atoms, 12 k-points, spin-polarised): 16 min on 16 vCPUs (AMD EPYC).", "HSE06 DFPT permittivity and Born charges with their ground state (18 atoms, 12 k-points, spin-polarised): 31 min on 32 vCPUs (AMD EPYC).", "PBEsol+U single point, 4 runs (18 atoms, spin-polarised): from 12 s (12 k-points, light settings) to 21 s (24 k-points) on 4 vCPUs (AMD EPYC), summing to 64 s.", "PBEsol+U single point (18 atoms, 90 k-points, spin-polarised): 14 s on 16 vCPUs (AMD EPYC).", "PBEsol+U search for the lowest filling of the orbitals, 2 runs (18 atoms, 8 k-points, spin-polarised, light settings): 9 s to 2.1 min each on 4 vCPUs (AMD EPYC).", "PBEsol+U single point with band energies, 3 runs (18 atoms, 90 k-points, spin-polarised): from 17 s (bands at 52 k-points) to 31 s (bands at 88 k-points) on 16 vCPUs (AMD EPYC), summing to 65 s.", "PBEsol+U DFPT permittivity and Born charges with their ground state (18 atoms, 12 k-points, spin-polarised): 90 s on 16 vCPUs (AMD EPYC).", "PBEsol+U DFPT permittivity and Born charges with their ground state (18 atoms, 36 k-points, further k-points of its own for the field's response, spin-polarised): 2.1 min on 16 vCPUs (AMD EPYC).", "Together these used 22 vCPU-hours."]}}